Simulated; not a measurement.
{"formula": "Cu6TaNbSe8", "space_group": "F-43m", "property": "point defect", "of": {"defect": "Nb on Ta's site"}, "method": {"name": "r²SCAN supercell at one k-point, searched from several starting structures in PBEsol, corrected for its size, and set against HSE06's band edges", "program": "VASP 6.6.1, with our DFT code for the band edges and the permittivity, and pydefect 0.10.1 for the correction"}, "notes": ["Where Nb has a partly filled d or f shell, its levels are less sure, since r²SCAN misplaces such a shell.", "An electron that might trap itself beside it wasn't sought. Only the nearest neighbours are listed, so longer bonds may be left out.", "The remaining notes are on the crystal's structure and ground state.", "r²SCAN puts Cu's and Ag's filled d levels too high, so such a compound's gap is typically 0.6 to 1.1 eV too narrow, and can close."], "structure": {"cell": {"a": 11.33}, "sites": [["Cu", "24f", 0.2503, 0, 0], ["Ta", "4a", 0, 0, 0], ["Nb", "4b", 0.5, 0.5, 0.5], ["Se", "16e", 0.1245, 0.1245, 0.1245], ["Se", "16e", 0.6247, 0.6247, 0.6247]], "relaxed_in": "r²SCAN", "starting_structure": "a calculated one from the Materials Project"}, "values": {"host_band_gap_eV": 2.3, "stable_charges": [0], "transition_levels": [], "formation_energy_with_fermi_level_at_valence_band_top_eV": {"0": 0.07}, "formation_energy_with_fermi_level_in_mid_gap_eV": 0.07, "growth_for_these_energies": {"favours_the_defect": "most", "chemical_potentials_from_elements_at_0_K_eV": {"Nb": -1.27, "Ta": -1.2}, "in_equilibrium_with": ["solid Cu₃NbSe₄ from the Materials Project"]}}, "ground_state": {"method": "r²SCAN", "program": "our DFT code", "energy_above_hull_meV_per_atom": 0, "magnetic_order": "none"}, "notes_on_the_results": {"notes": ["Charges from +2 to −2 were calculated, in a supercell of 64 atoms whose images lie 11.3 Å apart. There, at one mean-value k-point, away from Γ, VASP relaxed 15 defect structures with PBEsol, and then, with r²SCAN, the best at each charge that the defect held. A relaxation stops, often at its first step in the second functional, once it is predicted to gain under 4 meV more in the first or 8 meV in the second, and that gain is counted. One that runs out of steps may have up to 50 meV left. The size correction (after Kumagai and Oba) uses a static permittivity of 7.0.", "Aligned by the mean electrostatic potential, HSE06's valence-band top lies 0.51 eV below r²SCAN's, and its conduction-band bottom 0.17 eV above r²SCAN's, whose gap is 1.63 eV with the supercell's settings. These values leave out spin–orbit coupling, which narrows the ground state's gap by 0.02 eV. Unless it is said below, a deep level stays put while those edges move, so its depth changes by that edge's shift.", "The defect is neutral at every Fermi level, with no level in the gap.", "At a charge of 0, it has 4 Se at 2.45 Å and 6 Cu at 2.83 Å, where Ta had 4 Se at 2.44 Å and 6 Cu at 2.84 Å."], "on_the_method": {"known_error": "This sort of defect wasn't checked systematically, but donors' levels deeper than 0.1 eV were 0.4 eV from measured ones on average, and anion vacancies' 0.6 eV; formation energies were 0.5 eV off for Schottky and Frenkel pairs, nearly all in halides, and a like calculation of neutral oxygen vacancies was 0.8 eV off."}}, "run_times": {"this_property": ["Our DFT code, r²SCAN single point (16 atoms, 3×3×3 k-mesh): 14 s on 4 vCPUs (AMD EPYC).", "Our DFT code, HSE06 single point with band energies (16 atoms, 3×3×3 k-mesh, bands at 1 k-point): 56 s on 16 vCPUs (AMD EPYC).", "Our DFT code, r²SCAN single point with band energies (16 atoms, 4×4×4 k-mesh, bands at 4 k-points): 25 s on 4 vCPUs (AMD EPYC).", "Our DFT code, r²SCAN DFPT Γ-point phonons, permittivity and Born charges with their ground state (16 atoms, 4×4×4 k-mesh, further k-points of its own for the field's response): 63 s on 16 vCPUs (AMD EPYC).", "pydefect, finite-size charge corrections, 13 runs: 2 to 4 s each on 4 vCPUs, summing to 35 s.", "Its runs, timed or not, include those on the perfect crystal, and any on an element, but not those behind its hull of competing phases."]}}